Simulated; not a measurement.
{"material": "amorphous As₂₉Ge₂₇Te₄₄", "family": "selector and phase-change alloys", "design": {"base": "Te", "second": "As", "second_percent": 29, "third": "Ge", "third_percent": 27, "fourth": null, "fourth_percent": 0}, "nominal_atomic_percent": {"As": 29.0, "Ge": 27.0, "Te": 44.0}, "method": "One cell of this glass, which learned potentials quenched from the melt and DFT then relaxed. One cell's values scatter about the glass's. The melts were cooled under a load, which was chosen to bring six trial glasses near their measured densities. So fast a quench leaves more disorder than a real glass has, and the composition may really crystallise or unmix. VASP then calculated the cells in r²SCAN+rVV10 at one k-point, without spin. A cell counts as relaxed if no force is over 0.15 eV/Å. A learned potential proposes how the ions follow a strain or a field, and directions in which it slides are pinned. That can leave one cell's modulus a fifth too high. The moduli are Voigt's averages, an upper bound. Neighbours are counted within 0.4 Å of the sum of their covalent radii but not across four-membered rings, and their means are over the atoms. The mean bond length averages each kind of bond's median. The formation energy is from the elements' crystals and molecules, whose runs had their own cutoff and k-meshes, with no correction. The electrons' responses are plain r²SCAN's. The spectrum is of independent electrons on a finer mesh, with the empty bands raised by HSE06's shift. Tauc's line is fitted where α is 100,000 to 400,000 per cm. The index is at 1550 nm, from that spectrum alone. The index leaves out the defects' absorption, below the Tauc gap or under 0.25 eV in r²SCAN. A nearly gapless cell's index can be a fifth from the others'.", "check_against_measurements": {"summary": "Against measurements on chalcogenide films and glasses, this method's mean error, and its root-mean-square error in a change, were: density 3% low and 4% (32 cases, and 1 with no value); Young's modulus 14% low and 20% (32 cases); index 7% high and 11% (18 cases); dielectric constant κ 4% high and 24% (8 cases, and 2 with no value); Tauc gap 22% low and 29% (27 cases). Over amorphous materials of all sorts, they were 1% high and 2% for 50 bond lengths, and 1% high and 13% for 53 coordination numbers. Between like materials the Tauc gap did no better than predicting no change. There were too few cases to judge dielectric constant κ. No formation energy or thermal conductivity was compared.", "properties": {"density": {"bar": "met", "least_change_taken_as_resolved": "10%"}, "Young's modulus": {"bar": "missed, with an error in a change of 20%, against a bar of 13% and 44% for predicting no change", "least_change_taken_as_resolved": "22%"}, "refractive index": {"bar": "missed, with an error in a change of 11%, against a bar of 3.5% and 22% for predicting no change", "least_change_taken_as_resolved": "13%"}, "mean bond length": {"bar": "missed, with an error in a change of 2.7% among films, against a bar of 2% and 22% for predicting no change", "least_change_taken_as_resolved": "4%"}, "mean coordination number": {"bar": "missed, with an error in a change of 13% (15% among films), against a bar of 10% and 69% for predicting no change", "least_change_taken_as_resolved": "17%"}}, "failed": {"Tauc gap, between like materials": "an error in a change of 29%, against a bar of 9% and 24% for predicting no change"}}, "atoms_in_the_cell": {"As": 30, "Ge": 28, "Te": 45}, "density_g_per_cm3": 5.174, "youngs_modulus_gpa": 22.747, "mean_coordination": 2.816, "mean_bond_length_angstrom": 2.588, "formation_energy_ev_per_atom": 0.066, "static_dielectric_constant": 18.471, "refractive_index": 4.009, "tauc_gap_ev": 0.706, "bulk_modulus_gpa": 17.349, "shear_modulus_gpa": 8.875, "electronic_dielectric_constant": 13.105, "hse06_gap_between_levels_at_gamma_ev": 0.972, "failures": [], "structure_from_the_learned_potential": {"cubic_cell_side_angstrom": 14.701, "positions_angstrom": {"As": [[5.059, 4.087, 3.35], [14.167, 6.122, 11.937], [13.91, 3.174, 9.107], [10.747, 5.739, 8.998], [14.301, 9.972, 11.08], [8.831, 1.719, 12.1], [8.428, 8.928, 3.576], [14.62, 3.898, 0.29], [11.086, 14.084, 10.256], [10.959, 8.398, 0.997], [0.014, 5.469, 8.525], [8.534, 5.46, 11.91], [13.33, 5.926, 0.944], [14.017, 7.584, 13.912], [9.425, 6.57, 0.463], [1.086, 4.508, 12.875], [8.983, 13.984, 11.593], [13.348, 12.617, 8.274], [11.806, 10.008, 10.612], [12.031, 4.972, 12.354], [10.495, 6.759, 11.252], [14.671, 12.647, 2.766], [8.04, 12.109, 9.048], [3.155, 6.903, 6.236], [11.675, 10.81, 8.288], [0.57, 6.565, 2.351], [12.726, 7.055, 8.48], [6.995, 5.823, 10.025], [2.803, 9.336, 6.512], [10.264, 12.82, 8.316]], "Ge": [[5.576, 3.609, 12.887], [10.187, 0.655, 4.625], [0.384, 2.7, 11.278], [13.987, 0.371, 5.561], [7.951, 7.378, 13.322], [6.365, 14.031, 4.001], [2.624, 12.856, 11.731], [0.337, 11.063, 8.992], [5.599, 2.576, 1.454], [2.226, 9.67, 4.108], [2.871, 11.055, 0.372], [5.32, 10.38, 12.076], [11.771, 12.225, 11.665], [12.667, 6.636, 6.037], [7.838, 10.742, 7.042], [0.844, 14.621, 9.088], [2.482, 1.113, 2.804], [5.158, 5.754, 11.686], [12.622, 3.046, 13.94], [5.284, 2.799, 5.441], [12.862, 0.149, 1.319], [4.593, 6.189, 8.191], [0.061, 8.866, 3.085], [11.836, 3.864, 10.168], [5.099, 13.697, 14.075], [8.353, 13.99, 5.541], [10.684, 7.929, 3.442], [7.223, 8.255, 9.762]], "Te": [[8.926, 2.751, 3.665], [1.295, 1.379, 6.842], [11.815, 1.48, 6.504], [13.854, 12.454, 5.56], [5.384, 11.131, 6.307], [7.693, 6.628, 2.423], [10.749, 5.61, 4.632], [7.758, 2.999, 6.185], [12.72, 9.063, 4.829], [8.415, 9.512, 11.804], [5.027, 9.502, 9.367], [5.862, 11.512, 3.538], [2.509, 1.322, 10.734], [14.385, 1.532, 3.241], [10.246, 12.895, 13.661], [14.249, 12.212, 12.469], [0.076, 5.174, 5.88], [9.195, 10.281, 1.464], [6.73, 0.18, 1.535], [2.959, 5.961, 10.342], [9.447, 11.64, 5.227], [4.093, 3.547, 7.611], [14.083, 10.602, 1.28], [2.51, 12.447, 8.792], [9.669, 2.533, 9.752], [3.664, 2.621, 14.371], [7.415, 3.783, 0.029], [2.616, 10.114, 12.434], [5.409, 7.347, 5.004], [2.51, 3.73, 3.349], [10.989, 13.669, 2.853], [8.627, 8.341, 7.559], [10.942, 2.089, 0.877], [13.354, 1.088, 12.421], [5.655, 11.217, 0.214], [6.398, 1.896, 11.108], [2.445, 13.697, 14.539], [0.416, 8.951, 7.463], [2.489, 12.161, 3.361], [5.341, 13.065, 11.387], [4.049, 8.337, 2.757], [7.338, 14.392, 7.937], [4.214, 0.359, 5.166], [1.792, 7.446, 0.187], [5.367, 7.455, 13.664]]}}, "structure_relaxed_by_dft": {"cubic_cell_side_angstrom": 14.762, "positions_angstrom": {"As": [[5.134, 4.151, 3.372], [14.119, 6.09, 12.119], [13.839, 3.366, 9.313], [10.726, 5.974, 9.062], [14.392, 9.99, 11.101], [8.942, 1.802, 12.084], [8.414, 8.906, 3.565], [14.704, 3.842, 0.342], [11.19, 14.128, 10.337], [10.934, 8.454, 0.947], [14.726, 5.568, 8.648], [8.612, 5.413, 11.845], [13.423, 5.864, 1.061], [14.098, 7.545, 14.116], [9.474, 6.527, 0.453], [1.067, 4.568, 13.027], [9.069, 14.084, 11.63], [13.368, 12.657, 8.255], [11.912, 10.029, 10.596], [11.945, 5.052, 12.714], [10.363, 7.072, 11.258], [0.296, 12.836, 2.141], [8.046, 12.249, 9.096], [3.086, 6.754, 6.211], [11.687, 10.817, 8.282], [0.565, 6.584, 2.513], [12.781, 7.212, 8.581], [6.983, 5.642, 9.994], [2.866, 9.196, 6.545], [10.316, 12.887, 8.373]], "Ge": [[5.553, 3.549, 12.923], [10.275, 0.604, 4.561], [0.409, 2.803, 11.377], [14.13, 0.499, 5.647], [7.933, 7.223, 13.35], [6.386, 14.009, 3.906], [2.631, 12.952, 11.802], [0.354, 11.147, 9.051], [5.594, 2.569, 1.482], [2.192, 9.606, 4.168], [2.895, 11.069, 0.42], [5.418, 10.403, 11.921], [11.789, 12.217, 11.736], [12.689, 6.823, 6.12], [7.738, 10.846, 7.091], [0.829, 0.096, 9.119], [2.636, 1.258, 2.819], [5.129, 5.671, 11.668], [12.714, 3.046, 13.946], [5.417, 2.803, 5.431], [12.936, 0.112, 1.287], [4.578, 6.116, 8.188], [0.016, 8.929, 3.118], [11.767, 4.135, 10.409], [4.937, 13.816, 14.266], [8.377, 14.045, 5.476], [10.745, 8.043, 3.435], [7.064, 8.066, 9.602]], "Te": [[9.138, 2.773, 3.575], [1.326, 1.642, 6.934], [11.843, 1.452, 6.483], [14.252, 12.641, 5.787], [5.379, 11.462, 6.256], [7.711, 6.635, 2.39], [10.817, 5.754, 4.67], [7.923, 3.036, 6.063], [12.75, 9.243, 4.862], [8.512, 9.209, 11.552], [4.918, 9.431, 9.387], [5.861, 11.489, 3.478], [2.529, 1.423, 10.765], [14.546, 1.489, 3.226], [10.247, 12.92, 13.727], [14.257, 12.157, 12.586], [14.626, 5.132, 6.006], [9.135, 10.297, 1.45], [6.9, 0.246, 1.517], [2.922, 5.891, 10.321], [9.425, 11.656, 5.302], [4.251, 3.46, 7.645], [14.152, 10.567, 1.193], [2.52, 12.611, 8.954], [9.856, 2.481, 9.735], [3.643, 2.61, 14.462], [7.408, 3.77, 14.756], [2.765, 10.182, 12.513], [5.357, 7.332, 5.014], [2.57, 3.838, 3.492], [11.28, 13.609, 2.964], [8.477, 8.357, 7.409], [11.01, 1.989, 0.786], [13.488, 1.108, 12.434], [5.605, 11.367, 0.289], [6.498, 1.889, 11.147], [2.066, 13.704, 0.149], [0.474, 9.017, 7.541], [2.515, 12.105, 3.435], [5.375, 13.125, 11.535], [3.97, 8.249, 2.73], [7.486, 14.542, 7.921], [4.31, 0.375, 5.154], [1.837, 7.358, 0.358], [5.368, 7.408, 13.654]]}}, "run_times": ["melt and quench on a learned NEP in LAMMPS, and an anneal on PET-MAD-S 1.6, 6 runs (97 to 103 atoms): 1,050 to 1,149 s each on 4 vCPUs (AMD EPYC).", "r²SCAN+rVV10 relaxation in VASP, 6 runs (97 to 103 atoms): 511 to 1,363 s each on 16 vCPUs (AMD EPYC).", "r²SCAN response to a field in VASP, 4 runs (97 to 103 atoms): 2,114 to 4,054 s each on 16 vCPUs (AMD EPYC).", "r²SCAN+rVV10 force constants in VASP, 4 runs (97 to 103 atoms): 483 to 816 s each on 16 vCPUs (AMD EPYC, Intel Xeon).", "r²SCAN+rVV10 elastic constants in VASP, 6 runs (97 to 103 atoms): 776 to 1,310 s each on 16 vCPUs (AMD EPYC, Intel Xeon).", "HSE06 levels in VASP, 4 runs (97 to 103 atoms): 196 to 278 s each on 16 vCPUs (AMD EPYC).", "r²SCAN optical spectrum in VASP, 4 runs (97 to 103 atoms): 390 to 652 s each on 16 vCPUs (AMD EPYC, Intel Xeon)."]}